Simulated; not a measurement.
{"formula": "Cu4AgSn", "space_group": "F-43m", "property": "orbital make-up of the electronic states", "method": {"name": "r²SCAN, with Löwdin's projections of the states", "program": "our DFT code", "known_error": "In our tests on 61 crystals, our DFT code and VASP agreed within 0.05 eV on a centre and 1 point on a share nine times in ten, but another choice of orbitals often changes a share by 10 to 60% of itself, and typically moves a centre by 0.1 eV, or by 0.3 for an early metal's d and 0.7 for a metal's p."}, "notes": ["Our DFT code projects the states on free atoms' orbitals, made orthogonal by Löwdin's method, and our own script averages over energy, so counts and shares are approximate.", "A shell's centre is the mean energy of the middle 80% of its filled states, over all its element's atoms, and its marks are the means around their 10% and 90% points. Its count includes its share of the bonds, so a formally empty shell has one too.", "Energies are from the Fermi level, and states are counted down to −12 eV, or −17 for Sn 5s and Sn 5p. A shell may have gaps between its marks, so its centre is a mean and needn't be a level. Weight in a distant band can pull a mark far out, and the centre too.", "Densities of states are of both spins, and are converged to about 5%, except beside narrow peaks and in dips. Those at the Fermi level are averaged over about 0.1 eV, so beside a steep edge they take in its tail.", "The rest of the states lies in shells that aren't named, such as most elements' outer s, or in no orbital, as between the atoms. Most metals' empty p shells aren't projected on, so their neighbours' counts and shares take in part of that weight.", "These states are calculated without spin–orbit coupling, which would split Sn 5p.", "The remaining notes are on the crystal's structure and ground state.", "r²SCAN puts grey tin, the reference for Sn, about 0.1 eV per atom too far below white tin, the metal (against the real difference in Mehl et al., arXiv:2010.07168). So a metal's formation energy can be about 0.1 eV too high for each Sn atom, as our fit to measured intermetallics also finds, with a wide scatter. That changes its energy above the hull only where elemental Sn is a competing phase."], "structure": {"cell": {"a": 6.981}, "sites": [["Cu", "16e", 0.6253, 0.6253, 0.6253], ["Ag", "4a", 0, 0, 0], ["Sn", "4c", 0.25, 0.25, 0.25]], "relaxed_in": "r²SCAN", "starting_structure": "a calculated one from the Alexandria database"}, "values": {"filled_shells": {"Cu 3d": {"electrons_per_atom": 9.8, "centre_eV": -2.89, "lower_mark_eV": -4.3, "upper_mark_eV": -1.8}, "Ag 4d": {"electrons_per_atom": 9.8, "centre_eV": -4.98, "lower_mark_eV": -5.9, "upper_mark_eV": -3.1}, "Sn 5s": {"electrons_per_atom": 1.6, "centre_eV": -7.41, "lower_mark_eV": -9.8, "upper_mark_eV": -1.2}, "Sn 5p": {"electrons_per_atom": 3.2, "centre_eV": -3.8, "lower_mark_eV": -6.7, "upper_mark_eV": -0.4}}, "states_at_the_fermi_level_per_eV_per_atom": 0.39, "mean_states_per_eV_per_atom_in_ranges_from_the_fermi_level": {"−1.5 to 0 eV": 0.47, "−0.3 to 0 eV": 0.46, "0 to 0.3 eV": 0.33, "0 to 1.5 eV": 0.2}, "shares_at_the_fermi_level_percent": {"Sn 5p": 36, "Cu 3d": 23, "Ag 4d": 4, "Sn 5s": 3, "the rest": 35}, "states_at_the_fermi_level_per_eV_per_atom_of_its_element": {"Cu 3d": 0.13, "Ag 4d": 0.082, "Sn 5s": 0.07, "Sn 5p": 0.83}}, "ground_state": {"method": "r²SCAN", "program": "our DFT code", "energy_above_hull_meV_per_atom": 51, "magnetic_order": "none"}, "notes_on_the_results": {"notes": ["Within 1.5 eV of the Fermi level the density of states, per eV and atom and averaged over about 0.1 eV, is highest (1.06) at the lower end of that range. Within 1.5 eV of the Fermi level it is lowest (0.096) at +0.95 eV."]}, "run_times": {"this_property": ["Our DFT code, r²SCAN single point with density of states (6 atoms, 9×9×9 k-mesh, 16×16×16 k-mesh for the density of states): 27 s on 4 vCPUs (AMD EPYC)."]}}